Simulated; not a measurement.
{"material": "amorphous Zr₇₇Ni₉P₈Ta₆", "nominal_atomic_percent": {"Ni": 9.0, "P": 8.0, "Ta": 6.0, "Zr": 77.0}, "how_its_cells_were_made": "The learned potential PET-MAD-S 1.6 cooled 6 melts of about 100 atoms (starting temperature 2300 to 2500 K) at 25 to 28 K/ps, with its pressure corrected to DFT's, to 45% of their starting temperature, and then to 300 K in a few ps. VASP, in r²SCAN at one k-point, without spin, then relaxed each glass's atoms and volume at 0 K. So fast a quench leaves more disorder than a real glass has, and the composition may really crystallise or unmix.", "cell": "Number 5 of 6. One cell's values scatter about the glass's.", "atoms_in_the_cell": {"Ni": 9, "P": 8, "Ta": 6, "Zr": 77}, "structure": {"method": "A learned potential's quench, relaxed in r²SCAN by VASP.", "cubic_cell_side_angstrom": 12.763, "positions_angstrom": {"Ni": [[4.15, 1.56, 8.14], [1.28, 11.28, 6.28], [9.25, 3.73, 6.1], [5.17, 10.68, 4.37], [5.76, 11.99, 8.39], [4.09, 8.44, 5.58], [6.35, 7.26, 5.46], [10.32, 9.24, 9.25], [3.62, 7.97, 11.67]], "P": [[4.29, 11.54, 12.09], [10.45, 1.32, 9.5], [3.19, 8.55, 1.53], [9.99, 3.46, 0.1], [3.24, 1.37, 1.93], [1.12, 2.53, 5.69], [7.47, 5.75, 8.75], [12.6, 11.66, 11.85]], "Ta": [[5.64, 3.95, 11.71], [12.31, 0.62, 4.86], [1.69, 0.7, 7.38], [10.82, 7.93, 4.98], [3.93, 5.97, 5.68], [1.8, 8.42, 10.01]], "Zr": [[3.37, 2.46, 10.51], [7.22, 12.2, 4.64], [4.31, 12.44, 6.23], [4.42, 11.63, 1.97], [0.51, 1.61, 2.2], [8.64, 3.28, 8.51], [7.61, 0.4, 1.7], [1.4, 6.78, 0.14], [12.34, 6.29, 3.08], [2.33, 3.53, 3.49], [0.81, 10.91, 9.44], [6.94, 11.66, 11.5], [8.32, 12.75, 8.41], [11.45, 3.49, 4.42], [7.47, 6.84, 1.16], [5.45, 4.95, 3.42], [9.77, 5.04, 2.18], [7.31, 3.48, 1.19], [3.56, 12.37, 9.7], [1.73, 3.62, 8.31], [6.23, 9.99, 6.74], [5.24, 1.22, 0.03], [2.1, 10.1, 12.42], [0.14, 11.63, 1.77], [11.94, 9.02, 11.54], [6.23, 1.62, 9.78], [4.68, 9.69, 9.86], [8.55, 1.54, 11.58], [11.02, 3.81, 10.38], [8.65, 7.55, 7.05], [2.54, 6.62, 8.0], [12.27, 10.44, 4.86], [8.02, 3.0, 4.01], [9.88, 11.41, 0.31], [0.37, 0.99, 9.87], [0.45, 8.84, 2.2], [0.08, 6.1, 9.65], [6.62, 1.73, 6.64], [12.53, 4.07, 1.26], [1.22, 8.02, 5.4], [4.66, 6.31, 0.76], [5.33, 8.22, 3.28], [5.43, 7.41, 7.89], [10.22, 1.74, 2.24], [5.26, 1.69, 3.52], [2.33, 0.42, 4.3], [11.01, 5.57, 6.9], [2.62, 6.55, 3.13], [10.15, 8.47, 1.98], [3.29, 5.57, 10.76], [2.63, 10.06, 3.95], [3.84, 2.96, 5.98], [2.94, 9.85, 7.37], [7.48, 10.13, 1.86], [11.75, 2.54, 7.39], [6.7, 4.77, 6.25], [11.53, 1.28, 12.33], [1.0, 5.17, 5.8], [10.98, 6.23, 12.49], [9.82, 6.75, 9.72], [5.52, 9.21, 0.07], [2.04, 0.5, 12.49], [8.81, 8.65, 11.98], [9.51, 10.51, 6.76], [8.23, 4.83, 11.32], [8.54, 6.18, 4.34], [11.64, 12.24, 7.59], [6.24, 7.09, 10.76], [0.92, 3.53, 11.41], [9.99, 11.41, 3.24], [5.2, 4.32, 8.72], [9.65, 0.94, 5.51], [3.27, 3.72, 0.66], [8.2, 9.21, 4.49], [12.15, 8.57, 7.72], [10.35, 11.55, 10.34], [7.84, 9.67, 9.35]]}}, "density": {"method": "The volume that VASP's r²SCAN gave after the learned potential's quench.", "known_error": "Against 31 measured amorphous metals it was 3% high on average, and its root-mean-square error in a change was 9%.", "g_per_cm3": 7.1}, "resistivity": {"method": "Calculated by the Kubo–Greenwood formula, in r²SCAN without spin, by our plane-wave PAW DFT code, at 500 eV on a shifted 3×3×3 mesh. The formula's delta function is broadened to a half-width of 0.1 eV at 1/e of its height. The conductivity is averaged over the axes. The structure is VASP's relaxed one, with no thermal motion, so the temperature enters only by the Fermi function. Spin–orbit coupling, localisation beyond the cell, and a real sample's impurities, voids and surfaces are left out.", "known_error": "It narrowly missed our bar on 93 measured amorphous metals with under 40% of Mn, Fe and Co. It was about 10% low on average, and the root-mean-square error of the logarithm was 26% (32% among films), against 53% for one constant. By a split made afterwards, the 71 that are based on transition metals give 21% against 28%, with 83% of clearly different pairs in the right order, where our bar is 85%. All ten that measure over 300 µΩ cm came out at 0.4 to 0.7 of that. Only one of the 93 held nitrogen, and none was a boride or phosphide of an early transition metal.", "at_300_k_microohm_cm": 162.0, "at_other_broadenings_microohm_cm": {"0.05 eV": 161.0, "0.2 eV": 155.0, "0.4 eV": 149.0}, "notes_on_the_results": {"cautions": ["Among the checked alloys that were calculated at 100 to 200 µΩ cm, one constant did as well as this method (22%), so a small difference from another such alloy may not be real."]}}, "density_of_states": {"method": "Our sums over the same levels, in r²SCAN without spin, by our plane-wave PAW DFT code, each broadened by exp(−x²/s²) with s = 0.15 eV, and counting both spins.", "known_error": "It wasn't checked against measurements. A measured Sommerfeld coefficient is larger than the bare one, by the electrons' coupling to vibrations and spins.", "at_the_fermi_level_per_ev_and_atom": 1.0}, "run_times": ["r²SCAN ground state and Kubo–Greenwood sums in our DFT code (100 atoms): 425 s on 16 vCPUs (AMD EPYC)."]}